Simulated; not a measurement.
{"formula": "Ag2HgSnTeS3", "space_group": "Cm", "property": "spin–orbit splittings at the band edges", "method": {"name": "r²SCAN with spin–orbit coupling", "program": "dft", "known_error": "In our tests on 11 semiconductors with no atom heavier than tellurium, r²SCAN's split-off energies were typically 5% under the measured ones (in Carrier and Wei, arXiv:cond-mat/0403409), while its gaps are usually too narrow, and its spin splittings have had only one test against measurement (Sakano et al., arXiv:1205.3005)."}, "notes": ["The bands, and so the gap, were made self-consistent with spin–orbit coupling, with no atom moved.", "Coordinates of k are in the reciprocal axes of the conventional cell.", "The remaining notes are on the crystal's structure and ground state.", "The ground state's two gaps alone don't show whether spin–orbit coupling has inverted the bands.", "r²SCAN+rVV10 puts Cu's and Ag's filled d levels too high, so such a compound's gap is typically 0.6 to 1.1 eV too narrow, and can close."], "caution": "Some of these results are doubtful; see the notes after them.", "values": {"r²SCAN_gap_without_the_coupling_eV": 0.14, "r²SCAN_gap_with_the_coupling_eV": 0.13, "valence_top_at": "near k = (0.54, 0, −0.16)", "conduction_bottom_at": "near k = (0, 0.02, 0)", "valence_spin_splitting_meV": 25, "conduction_spin_splitting_meV": 45, "conduction_spin_splitting_coefficient_α_eV_Å": 2.0}, "structure": {"cell": {"a": 8.442, "b": 8.134, "c": 7.342, "beta": 124.2}, "sites": [["Ag", "4b", 0, 0.2044, 0], ["Hg", "2a", 0.4563, 0, 0.4686], ["Sn", "2a", 0.9549, 0, 0.4647], ["Te", "2a", 0.3464, 0, 0.7571], ["S", "2a", 0.8304, 0, 0.6904], ["S", "4b", 0.3539, 0.2621, 0.2219]], "relaxed_in": "r²SCAN+rVV10", "starting_structure": "a calculated one from the Open Quantum Materials Database"}, "ground_state": {"method": "r²SCAN+rVV10", "program": "dft", "energy_above_hull_meV_per_atom": 49, "magnetic_order": "none"}, "notes_on_the_results": {"notes": ["r²SCAN's gap with the coupling, 0.13 eV, is well under HSE06's with spin–orbit coupling, 0.65, which can make the spin splittings many times too large.", "Without the coupling, neither edge is a threefold level that lies clear of the other bands, so no split-off energy is given.", "Spins at the valence edge: the band's two branches lie 25 meV apart, with their spins along [0 1 0]. The edge is a valley away from the k-points at which time reversal makes them meet, so it has no linear coefficient. Of such points the band comes nearest to the edge at Γ, 17 meV lower, near which its branches part by 2αk, with α of 1.75 eV Å along [0 1 0], 0.62 roughly along [1 0 0], and next to nothing at right angles to both.", "Spins at the conduction edge: the band's two branches lie 45 meV apart. The edge lies 0.012 Å⁻¹ from Γ, where time reversal makes them meet, and 14 meV lower than the band there. Near Γ they part by 2αk, with a linear coefficient α of 2.04 eV Å along [0 1 0], 0.56 roughly along [1 0 0], and next to nothing at right angles to both. The spins keep mostly to one axis, roughly along [3 0 −1]. Their component along it makes up 95% of their squared length, with each direction of k weighted by its splitting squared. By the same measure, Rashba's pattern makes up 71%."]}, "run_times": {"this_property": ["r²SCAN single point, 2 runs (8 atoms): 5 s (45 k-points) and 13 s (180 k-points) on 4 vCPUs (AMD EPYC).", "r²SCAN single point with band energies (8 atoms, 120 k-points, bands at 195 k-points): 18 s on 16 vCPUs (AMD EPYC).", "r²SCAN single point with band energies, 2 runs (8 atoms, 120 k-points): 15 s (bands at 5 k-points) and 20 s (bands at 21 k-points) on 4 vCPUs (AMD EPYC).", "r²SCAN+SOC single point with band energies (8 atoms, 75 k-points, with a search for the band edges over many further k-points): 2.4 min on 16 vCPUs (AMD EPYC).", "Together these used 47 vCPU-minutes."]}}